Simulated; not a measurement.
{"film": "amorphous GeO₂", "guest": "Cr", "method": "Plane-wave PAW DFT in our DFT code, at Γ, in fixed periodic cells with one added atom of the guest. Many starts were proposed by a learned potential, and r²SCAN found every structure here, with a cutoff of 330 eV, coarse grids and a held total spin. Energies are single points at those structures, with a free spin and the program's search for lower electronic states, in r²SCAN, r²SCAN+rVV10 and PBEsol at 570 eV, and in HSE06 and DD-PBE0 at 510 eV. (The cutoffs are smooth, and the program's warnings quote their upper ends, 10% higher.) Another method may prefer another site, spin or path than r²SCAN's. DD-PBE0 is PBE0 with 1/ε∞ of exact exchange, here 0.4. A full shell with a wide gap was tested for a magnetic state only in r²SCAN. There is no spin–orbit coupling, and no thermal or zero-point term. A cell's highest filled and lowest empty Kohn–Sham levels are given where they lie at the guest, shifted for its images, which can put them outside the gap.", "cells": "The film is modelled by 6 periodic cells, with no surface, which were chosen from 11 for a low energy and a wide gap. First the learned potential PET-MAD-S 1.6 quenched them from the melt at a median rate of about 60 K/ps, with springs to keep hot anions from pairing. r²SCAN, in an earlier build of our DFT code, then aged each by keeping whichever of over 100 local disturbances lowered it, and r²SCAN+rVV10 relaxed it to zero stress. This record uses 2 of them.", "check_against_measurements": "We found no measured energy of solution or charge level to check these against. Ten ions' bonds in silica, two silicate glasses and As₂Se₃ were a mean of 3.7% from those in X-ray absorption, and mostly too long, which missed our mark of 3%. The measured ions have compensating charges nearby, which these lack, and six are in a glass of another composition.", "known_errors": "Cells scatter by a median 0.14 eV, and in 10 trials another seed's first search moved the stablest energy by a mean of 0.15 eV (each about 6% of a typical one), and at worst by 0.65 eV. In cells four times as large, 9 energies at charge +1 moved by a mean of 0.02 eV (about 1%), 16 at +2 by 0.10 eV (2%), and 10 at higher charges by 0.25 eV (5%), and at worst by 0.53 eV. About a tenth of charged sites have a potential that is centred away from the guest, and can be further off. VASP's r²SCAN, at the same structures, differed from 21 energies of solution by a mean of 0.04 eV (1.5%). A search twice as hard found a site over 0.1 eV lower for 16 of 81 charges, and ended that much higher for 3. Real films have rarer and deeper sites, and other defects, than a few small cells do, and their density may differ.", "film_alone": {"atoms_in_a_cell": {"Ge": 36, "O": 72}, "density_g_per_cm3": 3.45, "r²SCAN_permittivity_at_Γ_as_a_median_of_three_cells": {"static": 5.12, "optical": 2.5}, "gap_at_Γ_eV": {"r²SCAN": 4.08, "r²SCAN+rVV10": 4.04, "PBEsol": 3.39, "HSE06": 5.33, "DD-PBE0": 7.73}}, "definitions": "An energy of solution is that of moving one atom from its own crystal (antiferromagnetic bcc Cr, relaxed in each semilocal method on a dense mesh), or from the vacuum, to the lowest site found in a cell. Any electrons go to or from the middle of that method's gap. A real contact sets another Fermi level, and each eV higher adds the charge × 1 eV, so a negative energy needn't mean that the metal dissolves. A charge is the whole cell's, and needn't be the guest's oxidation state. Its images are corrected by Kumagai and Oba's scheme. Charges from 0 to +3 were tried. A learned potential relaxed over 100 starts in a cell, in its voids and its bonds, and at each charge r²SCAN relaxed the lowest few and some others. The guest replaces no atom, so a slow reaction with the film could end lower. A charge has values only if r²SCAN leaves no loose electron, hole or spin in the film in at least half of the cells, though the film's own bonds may take up or give a pair of electrons. A level under 0 or over the gap lies in a band. Two of the film's atoms count as bonded up to 0.33 Å over their covalent radii's sum, unless both are Si, Ge, B or P and they share two or more N, O or C neighbours. A bond is listed as broken or made only if their distance also changes by over 0.5 Å, and a metal's contacts with metals, Si or Ge aren't listed.", "stablest_charge_at_mid-gap": {"r²SCAN": "+1", "r²SCAN+rVV10": "+1", "PBEsol": "+1", "DD-PBE0": "+2"}, "references'_moments_μB": {"the_free_atom": 6.0, "an_atom_of_its_crystal": {"r²SCAN": 2.4, "r²SCAN+rVV10": 2.4, "PBEsol": 0.0}}, "mean_charge_levels_over_the_valence_edge_eV": {"r²SCAN": {"+3/+2": 1.02, "+1/0": 3.09}, "r²SCAN+rVV10": {"+3/+2": 1.04, "+1/0": 3.09}, "PBEsol": {"+3/+1": 0.86, "+1/0": 2.95}, "HSE06": {"+3/+2": 1.48, "+2/+1": 2.59, "+1/0": 3.67}, "DD-PBE0": {"+3/+2": 2.61, "+2/+1": 4.37, "+1/0": 4.88}}, "methods_agree_on": {"the_stablest_charge": false, "the_sign_from_its_crystal": true, "the_sign_from_the_free_atom": true}, "by_charge": {"0": {"mean_from_its_crystal_eV": {"r²SCAN": -0.74, "r²SCAN+rVV10": -0.76, "PBEsol": 0.28}, "mean_from_the_free_atom_eV": {"r²SCAN": -4.23, "r²SCAN+rVV10": -4.5, "PBEsol": -4.47, "HSE06": -3.85, "DD-PBE0": -3.79}, "r²SCAN_lowest_sites": {"cell 1": {"from_its_crystal_eV": -0.81, "film's_bonds_changed": {"broken": {"Ge–O": 1}}, "neighbours_Å": "O 1.90, O 2.03, O 2.08, O 2.21", "guest's_Bader_charge_e": 1.49, "cell's_moment_μB": 4.0, "guest's_Hirshfeld_moment_μB": 3.66, "highest_filled_level": {"over_the_film's_valence_edge_eV": 3.1, "share_on_the_guest": 0.84}}, "cell 2": {"from_its_crystal_eV": -0.67, "film's_bonds_changed": {"broken": {"Ge–O": 1}}, "neighbours_Å": "O 1.92, O 2.04, O 2.07, O 2.13, O 2.48, O 2.57", "guest's_Bader_charge_e": 1.51, "cell's_moment_μB": 4.0, "guest's_Hirshfeld_moment_μB": 3.59, "highest_filled_level": {"over_the_film's_valence_edge_eV": 3.55, "share_on_the_guest": 0.81}}}}, "+1": {"mean_from_the_free_atom_eV": {"DD-PBE0": -4.8}, "r²SCAN_lowest_sites": {"cell 1": {"charge_correction_in_that_eV": 0.32, "film's_bonds_changed": {"broken": {"Ge–O": 1}}, "neighbours_Å": "O 1.77, O 1.96, O 1.97, O 2.03, O 2.06", "guest's_Bader_charge_e": 1.87, "cell's_moment_μB": 3.0, "guest's_Hirshfeld_moment_μB": 2.73, "highest_filled_level": {"over_the_film's_valence_edge_eV": 0.77, "share_on_the_guest": 0.56}, "lowest_empty_level": {"over_the_film's_valence_edge_eV": 2.97, "share_on_the_guest": 0.7}}, "cell 2": {"charge_correction_in_that_eV": 0.32, "film's_bonds_changed": {"broken": {"Ge–O": 1}}, "neighbours_Å": "O 1.85, O 1.97, O 2.02, O 2.08, O 2.10, O 2.13", "guest's_Bader_charge_e": 1.88, "cell's_moment_μB": 3.0, "guest's_Hirshfeld_moment_μB": 2.7, "highest_filled_level": {"over_the_film's_valence_edge_eV": 0.8, "share_on_the_guest": 0.55}, "lowest_empty_level": {"over_the_film's_valence_edge_eV": 3.33, "share_on_the_guest": 0.69}, "atoms_within_3.6_Å_of_the_guest_xyz": "O 0.53 -1.77 -0.15; O 0.45 0.84 -1.72; O 1.86 0.72 0.31; O -0.31 2.00 0.45; O -1.02 -0.45 1.78; O -2.04 -0.44 -0.46; Ge 1.28 2.34 -0.62; Ge -2.35 -1.44 1.00; Ge 0.02 -3.02 0.95; Ge -3.00 1.05 -0.76; Ge 0.01 -0.99 3.12; O 1.49 -0.08 3.03; Ge -1.57 2.56 1.54; Ge 1.19 0.28 -3.21; O -2.12 1.73 -2.08; Ge 3.50 0.06 0.45"}}}, "+2": {"mean_from_its_crystal_eV": {"r²SCAN+rVV10": -1.13, "PBEsol": -0.1}, "mean_from_the_free_atom_eV": {"r²SCAN+rVV10": -4.88, "PBEsol": -4.85, "HSE06": -4.78}, "r²SCAN_lowest_sites": {"cell 1": {"charge_correction_in_that_eV": 1.2, "film's_bonds_changed": "none", "neighbours_Å": "O 1.99, O 2.00, O 2.00, O 2.08, O 2.26", "guest's_Bader_charge_e": 1.49, "cell's_moment_μB": 4.0, "guest's_Hirshfeld_moment_μB": 3.57, "highest_filled_level": {"over_the_film's_valence_edge_eV": 1.19, "share_on_the_guest": 0.78}}, "cell 2": {"charge_correction_in_that_eV": 1.19, "film's_bonds_changed": {"made": {"Ge–O": 1}}, "neighbours_Å": "O 2.03, O 2.06, O 2.17, O 2.18", "guest's_Bader_charge_e": 1.51, "cell's_moment_μB": 4.0, "guest's_Hirshfeld_moment_μB": 3.78, "highest_filled_level": {"over_the_film's_valence_edge_eV": -0.01, "share_on_the_guest": 0.89}, "lowest_empty_level": {"over_the_film's_valence_edge_eV": 2.38, "share_on_the_guest": 0.69}, "atoms_within_3.6_Å_of_the_guest_xyz": "O 1.05 1.09 -1.36; O 1.51 0.40 1.35; O -0.99 -1.52 1.19; O -1.86 -0.54 -1.00; O 0.46 2.73 0.59; Ge -2.04 -2.12 -0.16; Ge 1.71 2.17 1.70; Ge 0.97 2.98 -1.09; Ge 2.15 -0.79 2.56; Ge 1.42 0.78 -3.12"}}}, "+3": {"mean_from_its_crystal_eV": {"r²SCAN+rVV10": -0.15, "PBEsol": 0.7}, "mean_from_the_free_atom_eV": {"r²SCAN+rVV10": -3.9, "PBEsol": -4.04, "HSE06": -3.6, "DD-PBE0": -4.05}, "r²SCAN_lowest_sites": {"cell 1": {"charge_correction_in_that_eV": 2.62, "film's_bonds_changed": "none", "neighbours_Å": "O 1.93, O 1.96, O 1.97, O 2.02, O 2.06, O 2.11", "guest's_Bader_charge_e": 1.9, "cell's_moment_μB": 3.0, "guest's_Hirshfeld_moment_μB": 2.73, "lowest_empty_level": {"over_the_film's_valence_edge_eV": 1.27, "share_on_the_guest": 0.7}, "atoms_within_3.6_Å_of_the_guest_xyz": "O 0.78 -0.52 1.68; O -0.73 1.57 0.94; O 0.87 -1.52 -0.89; O -1.59 -1.20 0.33; O -0.37 0.67 -1.92; O 1.99 0.69 -0.07; Ge 2.42 -0.65 -1.21; Ge 2.22 0.57 1.75; Ge -2.14 0.50 -2.29; O -2.83 1.21 -0.85; Ge -2.07 2.46 0.07; Ge 0.50 -2.09 2.54; Ge 0.61 -3.26 -0.43; Ge -2.20 -2.32 -1.04; Ge -2.37 -1.35 2.01; Ge -0.09 2.41 2.46; Ge 0.69 0.39 -3.40; O 1.64 2.04 2.43; O -2.42 -1.21 -2.36"}, "cell 2": {"from_its_crystal_eV": 0.23, "charge_correction_in_that_eV": 2.28, "film's_bonds_changed": {"broken": {"Ge–O": 1}, "made": {"Ge–O": 1}}, "neighbours_Å": "O 1.78, O 1.95, O 2.01, O 2.11, O 2.59", "guest's_Bader_charge_e": 1.86, "cell's_moment_μB": 3.0, "guest's_Hirshfeld_moment_μB": 2.78, "highest_filled_level": {"over_the_film's_valence_edge_eV": -1.27, "share_on_the_guest": 0.53}, "lowest_empty_level": {"over_the_film's_valence_edge_eV": 0.76, "share_on_the_guest": 0.74}}}}}, "doubts": ["The cells are too small for a higher charge, which may be stabler."], "run_times": ["the guest's starting places, by geometry alone, 2 runs: 11 to 12 s each on 4 vCPUs (AMD EPYC 9755).", "relaxations with a learned potential, and not DFT, 16 runs (109 atoms): 6 to 19 s each on one shared H100.", "relaxations at each charge, in r²SCAN at the searches' cutoff, in our DFT code, 2 runs (109 atoms): 250 to 265 s each on one H100.", "single points in r²SCAN, then r²SCAN+rVV10, then PBEsol, with the search for lower states, in our DFT code, 10 runs (108 to 109 atoms): 54 to 393 s each on 8 vCPUs (AMD EPYC, AMD EPYC 9755).", "single points in HSE06, then DD-PBE0, with the search for lower states, in our DFT code, 2 runs (108 atoms): 15 s each on one H200.", "single points in HSE06, then DD-PBE0, with the search for lower states, in our DFT code, 8 runs (109 atoms): 32 to 47 s each on one H100.", "relaxations of the film with the guest taken out, in r²SCAN at the searches' cutoff, in our DFT code, 2 runs (108 atoms): 553 to 630 s each on 4 vCPUs (AMD EPYC 9755).", "the free atom in r²SCAN, in our DFT code (1 atoms): 26 s on 8 vCPUs (AMD EPYC).", "the free atom in r²SCAN+rVV10, in our DFT code (1 atoms): 35 s on 8 vCPUs (AMD EPYC).", "the free atom in PBEsol, in our DFT code (1 atoms): 19 s on 8 vCPUs (AMD EPYC).", "the free atom in HSE06, in our DFT code (1 atoms): 29 s on 8 vCPUs (AMD EPYC).", "the free atom in DD-PBE0, in our DFT code (1 atoms): 79 s on 8 vCPUs (AMD EPYC 9755).", "the guest's own crystal, relaxed in r²SCAN, in our DFT code (2 atoms): 11 s on 8 vCPUs (AMD EPYC).", "the guest's own crystal, relaxed in r²SCAN+rVV10, in our DFT code (2 atoms): 11 s on 8 vCPUs (AMD EPYC).", "the guest's own crystal, relaxed in PBEsol, in our DFT code (2 atoms): 16 s on 8 vCPUs (AMD EPYC)."]}